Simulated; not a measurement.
{"formula": "CrP4", "space_group": "C2/c", "property": "sound speeds, the Debye temperature, and rough estimates of the thermal conductivity", "method": {"name": "Christoffel's equation for sound, starting from the crystal as relaxed in revTPSS", "program": "VASP 6.6.1", "run_in": "revTPSS", "by_quantity": ["Debye temperature, longitudinal speed of sound, transverse speed of sound: revTPSS, from the elastic constants"], "in_general": "The elastic constants, from strained cells in the ground state's own method, give the speeds and the Debye temperature. Cahill's model gives the conductivity of a glass, and Slack's formula a rough one for the crystal, with no scattering calculated and the anharmonicity guessed from Poisson's ratio. In our test on 51 measured crystals, with r²SCAN's elastic constants, Slack's was typically off by a factor of 2.6, either way. The ground state's own program gives the stresses. Our own scripts fit the elastic constants to them, and apply the published formulas."}, "values": {"longitudinal_sound_speed_of_a_polycrystal_in_km/s": 8.32, "shear_sound_speed_of_a_polycrystal_in_km/s": 5.22, "Debye_mean_of_the_sound_speeds_in_km/s": 5.67, "highest_sound_speed_in_any_direction_in_km/s": 9.55, "lowest_sound_speed_in_any_direction_in_km/s": 4.3, "acoustic_impedance_of_a_polycrystal_in_MRayl": 33.3, "Debye_temperature_from_the_elastic_constants_in_K": 691, "least_lattice_thermal_conductivity_at_300_K_by_Cahill's_model_in_W/(m_K)": 1.33, "lattice_thermal_conductivity_at_300_K_by_Slack's_formula_in_W/(m_K)": null}, "structure": {"cell": {"a": 5.167, "b": 10.691, "c": 5.632, "beta": 110.26}, "sites": [["Cr", "4e", 0, 0.058, 0.25], ["P", "8f", 0.2267, 0.2837, 0.8082], ["P", "8f", 0.2276, 0.4085, 0.3236]], "relaxed_in": "revTPSS", "starting_structure": "a calculated one from the Materials Project"}, "notes_on_the_results": {"notes": ["Sound, from the elastic constants by VASP's revTPSS: in a polycrystal 8.32 km/s lengthwise and 5.22 in shear, from a bulk modulus of 132 GPa, a shear modulus of 109 GPa and a density of 4.00 g/cm³. Its acoustic impedance is 33.3 MRayl.", "The three waves' speeds in km/s are 9.12, 6.32 and 4.68 along a; 8.73, 6.32 and 4.30 along b; 7.56, 5.02 and 4.63 along c. Over all directions they range from 4.30 to 9.55.", "Debye temperature: 691 K, from a mean speed of 5.67 km/s, which is over the single crystal's directions and weights the slowest waves most.", "Cahill's model gives 1.33 W/(m K) at 300 K for the conductivity that its lattice would have as a glass, which is roughly the least that it could have.", "In revTPSS it is a metal, whose electrons carry and scatter heat, so Slack's estimate is left out."]}, "run_times": {"this_calculation": ["The learned potential PET-OMat, finite-difference Hessian to precondition DFT's relaxation, 8 runs (10 atoms): 10 to 12 s each on 4 vCPUs (Intel Xeon), summing to 92 s.", "VASP, revTPSS relaxation in a fixed cell for the elastic constants, 8 runs (10 atoms, 1,210 k-points): from 8.9 min (4 steps) to 45 min (8 steps) on 32 vCPUs, summing to 2.8 h.", "Together these used 89 vCPU-hours."]}}